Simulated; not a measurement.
{"formula": "FeRuRh6", "space_group": "P4/mmm", "property": "plasma frequency and Fermi velocity", "method": {"name": "r²SCAN", "program": "The DFT code and BoltzTraP2 26.3.1", "known_error": "In our tests on 28 metals, its plasma frequencies missed the measured ones by 13% in the median and were mostly too high, most of all in the magnets Fe and FeSn, at 1.7 and 2.6 times the measured."}, "notes": ["The sums over the Fermi surface are at 300 K, without spin–orbit coupling. The plasma frequency is Drude's, unscreened. All electrons are taken to have one mean free path λ, which isn't calculated. Correlations that make electrons heavier are left out.", "These are the figures of the magnetic order that is given, and can change much with that order.", "The remaining notes are on the crystal's structure and ground state.", "r²SCAN puts the magnetic metals Cr, Fe and Co too low in energy beside many of their compounds, so one that has been made can seem unstable, most of all where that element is among its competing phases.", "A non-collinear magnetic order, of which none was calculated, may be lower.", "r²SCAN can give a metal moments that are too large, or that the real one lacks, and can choose the wrong order."], "caution": "Some of these results are doubtful; see the notes after them.", "values": {"plasma_frequency_eV": 4.64, "rms_fermi_velocity_1e5_m_per_s": 3.26, "resistivity_times_mean_free_path_1e-16_ohm_m2": 8.59, "lowest_plasma_frequency_eV": 4.58, "highest_plasma_frequency_eV": 4.67, "resistivity_times_mean_free_path_along_best_axis_1e-16_ohm_m2": 8.18, "resistivity_times_mean_free_path_along_worst_axis_1e-16_ohm_m2": 8.81}, "structure": {"cell": {"a": 5.353, "c": 3.786}, "sites": [["Fe", "1a", 0, 0, 0], ["Ru", "1c", 0.5, 0.5, 0], ["Rh", "2f", 0, 0.5, 0], ["Rh", "4k", 0.251, 0.251, 0.5]], "relaxed_in": "r²SCAN", "starting_structure": "a calculated one from the Alexandria database"}, "ground_state": {"method": "r²SCAN", "program": "dft", "energy_above_hull_meV_per_atom": 20, "magnetic_order": "antiferromagnetic"}, "notes_on_the_results": {"notes": ["The plasma frequency is 4.67 eV in the ab plane and 4.58 along c, with a root mean square of 4.64. On their own k-mesh, these sums have 1.05 states per eV and atom at the Fermi level.", "The resistivity times λ is 8.81 × 10⁻¹⁶ Ω m² in the ab plane and 8.18 along c, with a harmonic mean of 8.59.", "A check of the slopes at some points suggests that the interpolation makes the plasma frequency about 4% too low."]}, "run_times": {"this_property": ["r²SCAN single point with band energies, 65 runs (16 atoms, 8×8×8 k-mesh, spin-polarised): from 30 s (bands at 40 k-points) to 2.0 min (bands at 338 k-points) on 16 vCPUs, summing to 70 min.", "BoltzTraP2, band interpolation and Boltzmann transport, 5 runs (16 atoms): from 6 s (24 bands, 40 irreducible k-points) to 20 s (26 bands, 1,503 irreducible k-points) on 4 vCPUs (AMD EPYC), summing to 49 s.", "BoltzTraP2, band interpolation and Boltzmann transport, 2 runs (16 atoms, 26 bands): 3.0 min (4,531 irreducible k-points) and 14 min (11,835 irreducible k-points) on 32 vCPUs (AMD EPYC).", "Together these used 28 vCPU-hours."]}}